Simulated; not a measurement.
{"title": "On α-AlF₃(01-12) with one added AlF₃ unit, one Al atom takes 3 Cl in exchange for the surface's halide", "sort": "ligand exchange", "process": "A model of a step in thermal atomic layer etching. Materials and reagents are varied systematically, so this pair needn't be a known or workable etch.", "surface": "α-AlF₃(01-12) with one added AlF₃ unit. The reacting atom is the added Al. It starts with 5 F as neighbours, of which 1 F is terminal.", "notation": "Each energy is that of its equation's right side less the left, so it's negative where energy is released. What isn't in square brackets is a gas.", "series": [{"series": "On fluorides and fluorinated surfaces, a metal atom takes 3 Cl in exchange for the surface's halide", "what_changes": "the surface", "here": "α-AlF₃(01-12) with one added AlF₃ unit"}, {"series": "On surfaces of AlF₃, a metal atom takes 3 Cl in exchange for the surface's halide", "what_changes": "the face or the site", "here": "α-AlF₃(01-12) with one added AlF₃ unit"}, {"series": "On α-AlF₃(01-12) with one added AlF₃ unit, one Al atom takes 3 of an anionic ligand in exchange for the surface's halide", "what_changes": "the ligand", "here": "Cl"}, {"series": "On α-AlF₃(01-12) with one added AlF₃ unit, one Al atom takes one Cl after another", "what_changes": "their number", "here": 3}, {"series": "On fluorides and fluorinated surfaces, a metal atom takes as many Cl as its valence", "what_changes": "the surface", "here": "α-AlF₃(01-12) with one added AlF₃ unit"}], "method": {"slab": "The slab was cut from the crystal, at r²SCAN+rVV10's lattice, as a stoichiometric and nonpolar one whose ending the learned potential PET-MAD chose. Both its sides were relaxed in r²SCAN+rVV10 before its lowest atoms were held. One formula unit was then put on top, in the lowest place that the potential found, as a model of a rough surface. For this record DFT relaxed all but the 56 held atoms of the slab's 196 (Al₄₉F₁₄₇), in a periodic cell of 13.87 by 13.87 Å at 88° (1.92 nm²) that is 32.5 Å high.", "dft": "Plane-wave PAW DFT in our DFT code, with a cutoff of 570 eV (around which the plane waves fade out), the Γ point alone, Gaussian smearing of 0.02 eV and a dipole correction. Each gas is one molecule in a box, at the same cutoff. Structures were converged on r²SCAN+rVV10's own forces, to 0.03 eV/Å unless a doubt says otherwise, by our optimiser, in which a learned potential only chooses the next point. Each energy is then a single point with a search for lower electronic states, magnetic ones included. The values in HSE06-D3(BJ), rev-vdW-DF2, RPBE and ωB97M-V are such single points on r²SCAN+rVV10's structures, and not those methods' own minima or saddles. RPBE has no dispersion term, so can put a state that dispersion binds, as it does a large adsorbed molecule, far too high.", "search": "Each changed surface was searched with the potential PET-MAD-S 1.6, learned from r²SCAN without spin, with D3(BJ) added, in 432 to 480 relaxations from random starts, short hot dynamics, ligands placed anew and hops of anions. Only forms in which every ligand is whole and bonded to the reacting atom, and no other metal atom has moved by over 1.6 Å, were counted. Those counts include a deeper search, from new starts and with more moves of anions, for the surface with 2 Cl on its Al atom and 2 F fewer, the surface with 3 Cl on its Al atom and 3 F fewer and the surface without its Al atom and 3 F. The vacancy was also searched without the limit on moves, which gained 0.1 eV at most. Molecules' shapes and spins were searched with the learned potential OrbMol-v2. DFT relaxed the lowest one or few of each, and its own lowest is given. A lower form may exist.", "crystal": "The bulk crystal is AlF₃ in the space group R-3c, relaxed in r²SCAN+rVV10, with a 5×5×5 mesh of k-points."}, "known_errors": ["This sort missed our check against the temperatures at which chlorosilanes and TiCl₄ begin to etch fluoride powders, which tests only an order. Over 17 cases, the energy of an atom's whole removal from one flat face in r²SCAN+rVV10 put 28 of 38 like pairs (74%) in the measured order, where the mark was 75% and chance gives 50%. Those cases rest on seven slabs, and no other ligand or sort of surface was tested.", "A search with twice the effort and another seed led DFT to a form of one of the changed surfaces over 0.1 eV lower in 11 of 46 repeated cases (by up to 1.33 eV). Those repeats were made without any deeper search. On halides, slabs with 1.5 to 2.1 times the atoms changed 12 cases' energies by 0.076 eV on average (2.1% of their mean size), and by at most 0.22. VASP, on the same structures and where it found the same total moments, changed 26 cases' energies by 0.035 eV on average (1.3% of their mean size), and by at most 0.18. A finer k-mesh changed 24 cases' energies by 0.007 eV on average (0.2% of their mean size), and by at most 0.08.", "With two or more ligands on the atom, one search alone can miss a far lower form. ", "Molecules and crystals passed our check of the changes between like cases, against measured or tabulated enthalpies, which include the vibrations that these energies lack. r²SCAN+rVV10's mean errors, with their shares of the enthalpies' mean size, were 0.17 eV (5%) for 19 sublimations of halides, 0.10 eV (9%) for 13 gaseous dimers and adducts, 0.31 eV (33%) for 9 gas reactions that each exchange two to four F for Cl (half of it from InF₃ alone) and 0.33 eV (35%) for 4 reactions that form gaseous acetylacetonates. In the first two groups its values mostly lie above the enthalpies. On r²SCAN+rVV10's structures the four shares were 4, 8, 50 and 52% in HSE06-D3(BJ); 11, 10, 39 and 46% in rev-vdW-DF2; 43, 42, 41 and 53% in RPBE; 4, 5, 35 and 24% in ωB97M-V.", "Energies are electronic ones, extrapolated to no smearing, with no zero-point, thermal or entropy terms and no spin–orbit coupling. They hold for this slab and coverage, and the slab's size wasn't varied for this case.", "These are differences between minima. No barrier was calculated, nor any decomposition of the ligands, and each gas is the one written molecule, though some would condense or form larger ones."], "values": [{"quantity": "energy to take up the last ligand from its acid", "definition": "[the surface with 2 Cl on its Al atom and 2 F fewer] + HCl → [the surface with 3 Cl on its Al atom and 3 F fewer] + HF", "eV": {"r²SCAN+rVV10": 0.53, "HSE06-D3(BJ)": 0.37, "rev-vdW-DF2": 0.48, "RPBE": 0.55, "ωB97M-V": 0.48}, "agreement": "The 4 methods with dispersion agree on the sign, and span 0.16 eV, or 30% of r²SCAN+rVV10's value. RPBE, without dispersion, has the same sign as r²SCAN+rVV10."}, {"quantity": "energy for the atom to leave with its ligands", "definition": "[the surface with 3 Cl on its Al atom and 3 F fewer] → [the surface without its Al atom and 3 F] + AlCl₃", "eV": {"r²SCAN+rVV10": 2.88, "HSE06-D3(BJ)": 2.7, "rev-vdW-DF2": 2.37, "RPBE": 1.05, "ωB97M-V": 2.79}, "agreement": "The 4 methods with dispersion agree on the sign, and span 0.51 eV, or 18% of r²SCAN+rVV10's value. RPBE, without dispersion, has the same sign as r²SCAN+rVV10."}, {"quantity": "energy for the atom to leave as its plain halide", "definition": "[the starting surface] → [the surface without its Al atom and 3 F] + AlF₃", "eV": {"r²SCAN+rVV10": 3.51, "HSE06-D3(BJ)": 3.19, "rev-vdW-DF2": 2.85, "RPBE": 1.82, "ωB97M-V": 3.32}, "agreement": "The 4 methods with dispersion agree on the sign, and span 0.66 eV, or 19% of r²SCAN+rVV10's value. RPBE, without dispersion, has the same sign as r²SCAN+rVV10."}, {"quantity": "energy of the whole removal from this site", "definition": "[the starting surface] + 3 HCl → [the surface without its Al atom and 3 F] + AlCl₃ + 3 HF", "eV": {"r²SCAN+rVV10": 4.18, "HSE06-D3(BJ)": 3.66, "rev-vdW-DF2": 3.57, "RPBE": 2.43, "ωB97M-V": 3.97}, "agreement": "The 4 methods with dispersion agree on the sign, and span 0.61 eV, or 15% of r²SCAN+rVV10's value. RPBE, without dispersion, has the same sign as r²SCAN+rVV10."}, {"quantity": "energy of the whole removal from the bulk crystal", "definition": "[one Al atom's share of the bulk crystal] + 3 HCl → AlCl₃ + 3 HF", "eV": {"r²SCAN+rVV10": 4.1, "HSE06-D3(BJ)": 3.6, "rev-vdW-DF2": 3.55, "RPBE": 2.43, "ωB97M-V": 3.91}, "agreement": "The 4 methods with dispersion agree on the sign, and span 0.55 eV, or 13% of r²SCAN+rVV10's value. RPBE, without dispersion, has the same sign as r²SCAN+rVV10."}, {"quantity": "dimerisation energy of the product", "definition": "2 AlCl₃ → (AlCl₃)₂", "eV": {"r²SCAN+rVV10": -1.44, "HSE06-D3(BJ)": -1.43, "rev-vdW-DF2": -1.26, "RPBE": -0.91, "ωB97M-V": -1.37}, "agreement": "The 4 methods with dispersion agree on the sign, and span 0.18 eV, or 12% of r²SCAN+rVV10's value. RPBE, without dispersion, has the same sign as r²SCAN+rVV10."}, {"quantity": "energy to take up the last ligand from another reagent", "definition": "[the surface with 2 Cl on its Al atom and 2 F fewer] + SiCl₄ → [the surface with 3 Cl on its Al atom and 3 F fewer] + SiFCl₃", "eV": {"r²SCAN+rVV10": -0.02, "HSE06-D3(BJ)": -0.07, "rev-vdW-DF2": 0.0, "RPBE": 0.08, "ωB97M-V": -0.04}, "agreement": "The 4 methods with dispersion span 0.07 eV."}, {"quantity": "energy of the whole removal from this site by that reagent", "definition": "[the starting surface] + 3 SiCl₄ → [the surface without its Al atom and 3 F] + AlCl₃ + 3 SiFCl₃", "eV": {"r²SCAN+rVV10": 2.55, "HSE06-D3(BJ)": 2.35, "rev-vdW-DF2": 2.13, "RPBE": 1.05, "ωB97M-V": 2.41}, "agreement": "The 4 methods with dispersion agree on the sign, and span 0.42 eV, or 16% of r²SCAN+rVV10's value. RPBE, without dispersion, has the same sign as r²SCAN+rVV10."}], "notes": ["In the search for the surface with 2 Cl on its Al atom and 2 F fewer, the learned potential met a form 0.25 eV below its own lowest, in which a ligand was no longer bonded to the reacting atom, and which DFT didn't calculate. That form was passed over, so the state may be metastable.", "With 2 Cl, the Al atom has moved 3.6 Å from its site.", "In the search for the surface with 3 Cl on its Al atom and 3 F fewer, the learned potential met a form 0.19 eV below its own lowest, in which a ligand was no longer bonded to the reacting atom, and which DFT didn't calculate. That form was passed over, so the state may be metastable.", "With 3 Cl, the Al atom has moved 3.0 Å from its site."], "states": {"about": "All of these are r²SCAN+rVV10's, unless a key names another method. An atom's number is its place in the cell, and a bonded neighbour is any atom within about 1.3 times the sum of the covalent radii. A slab's gap and edges are those of the whole thin slab at its k-points, surface states and underside included, so they aren't the material's own. Where a molecule has no bound empty level, its LUMO is a state of its box. The dipole is the whole cell's, and is positive where its positive end is on top. Numbers differ from state to state. Positions are those of the reacting atom, its ligands and their bonded neighbours, or of the atoms around a vacancy, with the vacuum along +z.", "each": [{"state": "the starting surface", "formula": "Al₄₉F₁₄₇", "bonded_neighbours_Å": {"Al193": "F195 1.63, F181 1.83, F196 1.84, F194 1.84, F183 1.85"}, "bonds_that_tie_it_to_the_surface_Å": {"Al193": [1.83, 1.84, 1.84, 1.85]}, "bader_charges_e": {"Al193": 2.64}, "gap_eV": {"r²SCAN+rVV10": 6.67, "HSE06-D3(BJ)": 8.11}, "band_edges_from_the_vacuum_eV": {"r²SCAN+rVV10": {"highest_filled": -9.94, "lowest_empty": -3.27}, "HSE06-D3(BJ)": {"highest_filled": -11.13, "lowest_empty": -3.02}}, "dipole_e_Å": 0.18, "positions_Å": "F181 3.50 0.83 16.38; F183 1.04 3.36 16.57; Al193 2.30 2.06 16.99; F194 1.07 0.82 16.41; F195 2.34 2.02 18.61; F196 3.59 3.25 16.41"}, {"state": "the surface with 2 Cl on its Al atom and 2 F fewer", "formula": "Al₄₉Cl₂F₁₄₅", "other_starts_relaxed_by_dft_lie_higher_by_eV": [0.08, 0.16, 0.24, 0.25], "bonded_neighbours_Å": {"Al193": "F170 1.81, F178 1.89, F183 1.90, Cl196 2.07, Cl195 2.32"}, "bonds_that_tie_it_to_the_surface_Å": {"Al193": [1.81, 1.89, 1.9]}, "ligands'_bonds_to_metal_atoms_Å": ["Cl: Cl195–Al47 2.32, Cl195–Al193 2.32", "Cl: Cl196–Al193 2.07"], "rise_from_its_starting_place_Å": 0.13, "bader_charges_e": {"Al193": 2.57, "Cl195": -0.8, "Cl196": -0.8, "sum over the ligands": -1.6}, "gap_eV": {"r²SCAN+rVV10": 5.49, "HSE06-D3(BJ)": 6.42}, "dipole_e_Å": 0.25}, {"state": "the surface with 3 Cl on its Al atom and 3 F fewer", "formula": "Al₄₉Cl₃F₁₄₄", "other_starts_relaxed_by_dft_lie_higher_by_eV": [0.3, 0.42], "bonded_neighbours_Å": {"Al191": "F192 1.81, F193 1.86, Cl196 2.07, Cl194 2.31, Cl195 2.44"}, "bonds_that_tie_it_to_the_surface_Å": {"Al191": [1.81, 1.86]}, "ligands'_bonds_to_metal_atoms_Å": ["Cl: Cl194–Al42 2.35, Cl194–Al191 2.31", "Cl: Cl195–Al48 2.27, Cl195–Al191 2.44", "Cl: Cl196–Al191 2.07"], "rise_from_its_starting_place_Å": 0.28, "bader_charges_e": {"Al191": 2.54, "Cl194": -0.8, "Cl195": -0.81, "Cl196": -0.8, "sum over the ligands": -2.41}, "gap_eV": {"r²SCAN+rVV10": 5.58, "HSE06-D3(BJ)": 6.51}, "band_edges_from_the_vacuum_eV": {"r²SCAN+rVV10": {"highest_filled": -8.78, "lowest_empty": -3.2}, "HSE06-D3(BJ)": {"highest_filled": -9.46, "lowest_empty": -2.95}}, "dipole_e_Å": 0.24, "positions_Å": "Al42 3.74 -3.08 14.69; Al48 0.30 -3.09 14.85; Al191 2.23 -0.97 17.27; F192 1.03 0.04 16.37; F193 3.44 0.22 16.52; Cl194 3.74 -2.71 17.02; Cl195 0.41 -2.59 17.05; Cl196 2.16 -0.50 19.28"}, {"state": "HCl", "formula": "HCl", "bonded_neighbours_Å": {"H1": "Cl2 1.28"}, "bader_charges_e": {"H1": 0.29, "Cl2": -0.29}}, {"state": "HF", "formula": "HF", "bonded_neighbours_Å": {"H1": "F2 0.92"}, "bader_charges_e": {"H1": 0.72, "F2": -0.72}}, {"state": "the surface without its Al atom and 3 F", "formula": "Al₄₈F₁₄₄", "bonded_neighbours_Å": {"F180": "Al35 1.66", "F192": "Al45 1.66", "Al45": "F192 1.66, F173 1.84, F169 1.84, F182 1.85, F174 1.86, F168 1.90", "Al34": "F150 1.73, F173 1.76, F149 1.76, F148 1.76, F152 1.76", "Al47": "F146 1.73, F65 1.75, F169 1.76, F145 1.76, F175 1.76", "F182": "Al16 1.76, Al45 1.85", "Al16": "F101 1.73, F102 1.75, F100 1.76, F182 1.76, F103 1.76"}, "gap_eV": {"r²SCAN+rVV10": 6.76, "HSE06-D3(BJ)": 8.2}, "dipole_e_Å": 0.0, "positions_Å": "Al16 -2.95 3.88 14.53; Al34 3.98 3.88 14.53; Al45 0.55 3.86 14.92; Al47 0.38 0.41 14.53; F180 3.59 0.81 16.50; F182 -1.21 4.09 14.41; F192 0.24 4.27 16.49"}, {"state": "AlCl₃", "formula": "AlCl₃", "bonded_neighbours_Å": {"Al1": "Cl3 2.07, Cl2 2.07, Cl4 2.07"}, "bader_charges_e": {"Al1": 2.44, "Cl2": -0.81, "Cl3": -0.81, "Cl4": -0.81}, "homo_lumo_gap_eV": {"r²SCAN+rVV10": 6.52, "HSE06-D3(BJ)": 7.15}, "positions_Å": "Al1 7.82 7.93 7.70; Cl2 9.74 7.46 7.12; Cl3 6.27 7.79 6.35; Cl4 7.44 8.53 9.64"}, {"state": "AlF₃", "formula": "AlF₃", "bonded_neighbours_Å": {"Al1": "F4 1.63, F3 1.63, F2 1.63"}, "bader_charges_e": {"Al1": 2.6, "F4": -0.87}}, {"state": "(AlCl₃)₂", "formula": "Al₂Cl₆", "other_starts_relaxed_by_dft_lie_higher_by_eV": [0.0], "bonded_neighbours_Å": {"Al1": "Cl3 2.07, Cl2 2.07, Cl4 2.26, Cl7 2.26", "Al5": "Cl8 2.07, Cl6 2.07, Cl7 2.26, Cl4 2.26"}, "bader_charges_e": {"Al1": 2.47, "Al5": 2.47, "Cl8": -0.81}}, {"state": "SiCl₄", "formula": "SiCl₄", "bonded_neighbours_Å": {"Si1": "Cl3 2.02, Cl2 2.02, Cl5 2.02, Cl4 2.02"}, "bader_charges_e": {"Si1": 3.03, "Cl5": -0.76}}, {"state": "SiFCl₃", "formula": "SiCl₃F", "bonded_neighbours_Å": {"Si1": "F2 1.57, Cl3 2.01, Cl4 2.01, Cl5 2.01"}, "bader_charges_e": {"Si1": 3.14, "F2": -0.86, "Cl5": -0.76}}]}, "run_times": ["r²SCAN+rVV10 relaxation in our DFT code, with the learned potential PET-MAD choosing the steps, 11 runs (192 to 196 atoms): 86 to 223 s each on 16 vCPUs (AMD EPYC).", "r²SCAN+rVV10 single point in our DFT code, with a search for lower electronic states, 11 runs (192 to 196 atoms): 101 to 247 s each on 16 vCPUs (AMD EPYC, Intel Xeon).", "search for low forms with the learned potential PET-MAD and D3(BJ), 9 runs (192 to 196 atoms): 1,807 to 7,269 s each on 16 vCPUs (AMD EPYC, Intel Xeon).", "search for low forms with the learned potential PET-MAD and D3(BJ) (196 atoms): 4,768 s on 32 vCPUs (AMD EPYC).", "rev-vdW-DF2 single point in our DFT code, with a search for lower electronic states, 5 runs (192 to 196 atoms): 74 to 114 s each on 16 vCPUs (AMD EPYC).", "RPBE single point in our DFT code, with a search for lower electronic states, 5 runs (192 to 196 atoms): 60 to 93 s each on 16 vCPUs (AMD EPYC, Intel Xeon).", "HSE06-D3(BJ) single point in our DFT code, with a search for lower electronic states (196 atoms): 17 s on one H200.", "ωB97M-V single point in our DFT code, with a search for lower electronic states, 2 runs (196 atoms): 51 to 52 s each on one H200.", "HSE06-D3(BJ) single point in our DFT code, with a search for lower electronic states, 3 runs (192 to 196 atoms): 418 to 584 s each on 16 vCPUs (AMD EPYC, Intel Xeon).", "ωB97M-V single point in our DFT code, with a search for lower electronic states, 3 runs (192 to 196 atoms): 1,727 to 2,451 s each on 16 vCPUs (AMD EPYC, Intel Xeon).", "HSE06-D3(BJ) single point in our DFT code, with a search for lower electronic states (196 atoms): 20 s on one H100.", "search for a molecule's low forms with the learned potential OrbMol-v2, 7 runs (2 to 7 atoms): 9 to 23 s each on 8 vCPUs (AMD EPYC).", "r²SCAN+rVV10 relaxation of a molecule in our DFT code, with the learned potential OrbMol-v2 choosing the steps, 8 runs (2 to 8 atoms): 12 to 18 s each on 16 vCPUs (AMD EPYC).", "r²SCAN+rVV10 single point of a molecule in our DFT code, with a search for lower electronic states, 8 runs (2 to 8 atoms): 29 to 50 s each on 8 vCPUs (AMD EPYC).", "rev-vdW-DF2 single point of a molecule in our DFT code, with a search for lower electronic states, 7 runs (2 to 8 atoms): 18 to 28 s each on 8 vCPUs (AMD EPYC).", "RPBE single point of a molecule in our DFT code, with a search for lower electronic states, 7 runs (2 to 8 atoms): 9 to 16 s each on 8 vCPUs (AMD EPYC).", "HSE06-D3(BJ) single point of a molecule in our DFT code, with a search for lower electronic states, 6 runs (2 to 5 atoms): 17 to 28 s each on 8 vCPUs (AMD EPYC).", "ωB97M-V single point of a molecule in our DFT code, with a search for lower electronic states, 6 runs (2 to 5 atoms): 54 to 99 s each on 8 vCPUs (AMD EPYC).", "HSE06-D3(BJ) single point of a molecule in our DFT code, with a search for lower electronic states (8 atoms): 11 s on one H200.", "ωB97M-V single point of a molecule in our DFT code, with a search for lower electronic states (8 atoms): 18 s on one H200.", "r²SCAN+rVV10 single point of the bulk crystal in our DFT code, with a search for lower electronic states (8 atoms): 4 s on 16 vCPUs (AMD EPYC).", "rev-vdW-DF2 single point of the bulk crystal in our DFT code, with a search for lower electronic states (8 atoms): 4 s on 16 vCPUs (AMD EPYC).", "RPBE single point of the bulk crystal in our DFT code, with a search for lower electronic states (8 atoms): 3 s on 16 vCPUs (AMD EPYC).", "HSE06-D3(BJ) single point of the bulk crystal in our DFT code, with a search for lower electronic states (8 atoms): 42 s on 16 vCPUs (AMD EPYC).", "ωB97M-V single point of the bulk crystal in our DFT code, with a search for lower electronic states (8 atoms): 23 s on one H200."]}